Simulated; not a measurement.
{"formula": "ScHf7Zr2", "space_group": "Cmmm", "property": "plasma frequency and Fermi velocity", "method": {"name": "r²SCAN", "program": "The DFT code and BoltzTraP2 26.3.1", "known_error": "In our tests on 28 metals, its plasma frequencies missed the measured ones by 13% in the median and were mostly too high, most of all in the magnets Fe and FeSn, at 1.7 and 2.6 times the measured."}, "notes": ["BoltzTraP2 interpolated the bands from 2760 irreducible k-points. The sums over the Fermi surface are at 300 K, without spin–orbit coupling. The plasma frequency is Drude's, unscreened. All electrons are taken to have one mean free path λ, which isn't calculated. Correlations that make electrons heavier are left out."], "values": {"plasma_frequency_eV": 2.97, "rms_fermi_velocity_1e5_m_per_s": 3.04, "resistivity_times_mean_free_path_1e-16_ohm_m2": 18.1, "lowest_plasma_frequency_eV": 2.95, "highest_plasma_frequency_eV": 2.99, "resistivity_times_mean_free_path_along_best_axis_1e-16_ohm_m2": 17.0, "resistivity_times_mean_free_path_along_worst_axis_1e-16_ohm_m2": 19.6}, "structure": {"cell": {"a": 4.897, "b": 14.803, "c": 6.212}, "sites": [["Sc", "2a", 0, 0, 0], ["Hf", "2d", 0, 0, 0.5], ["Hf", "4i", 0, 0.2047, 0], ["Hf", "8n", 0, 0.3954, 0.2531], ["Zr", "4j", 0, 0.1998, 0.5]], "relaxed_in": "r²SCAN", "starting_structure": "a calculated one from the Alexandria database"}, "ground_state": {"method": "r²SCAN", "program": "dft", "energy_above_hull_meV_per_atom": 73, "magnetic_order": "none"}, "notes_on_the_results": {"notes": ["The plasma frequency is 2.99 eV along a, 2.96 along b and 2.95 along c, with a root mean square of 2.97. On their own k-mesh, these sums have 0.82 states per eV and atom at the Fermi level.", "The resistivity times λ is 17.0 × 10⁻¹⁶ Ω m² along a, 17.8 along c and 19.6 along b, with a harmonic mean of 18.1."]}, "run_times": {"this_property": ["r²SCAN single point with band energies, 10 runs (10 atoms, 200 k-points): from 21 s (bands at 70 k-points) to 1.8 min (bands at 1,380 k-points) on 16 vCPUs (Intel Xeon), summing to 7.9 min.", "BoltzTraP2, band interpolation and Boltzmann transport, 5 runs (10 atoms, 10 bands): from 4 s (70 irreducible k-points) to 54 s (2,760 irreducible k-points) on 4 vCPUs (AMD EPYC), summing to 76 s.", "Together these used 2.2 vCPU-hours."]}}